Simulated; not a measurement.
{"formula": "Na2Nb4O11", "space_group": "Cc", "property": "relaxed structure and formation energy", "method": {"name": "r²SCAN", "program": "dft", "known_error": "On oxides and halides in our tests, it missed measured formation enthalpies by 0.07 eV per atom and volumes by 1% on average. Its competing phases and elements may have used one too. Put on one zero, their energies agreed within 0.13 meV per atom in nine of ten, but about one magnetic run in fifty ended in another state."}, "notes": ["The hull is built from a list of measured and predicted phases of these elements, in the same method. Most of those were relaxed by a learned potential and then loosely by DFT, which in a few left the potential's cell as it was.", "In our tests the cohesive energies of 22 transition metals missed by 0.4 eV per atom on average, and a compound carries its elements' errors in proportion.", "A label such as Na1 counts that element's sites, in the structure's order.", "The formation energy is relative to bcc Na, bcc Nb and O₂ molecules.", "In a wide-gap oxide of Ti, V, Nb, Ta, Mo or W, the gap in r²SCAN is typically 0 to 15% below the measured edge of absorption, by our tests."], "structure": {"cell": {"a": 11.039, "b": 6.122, "c": 12.738, "beta": 106.21}, "sites": [["Na", "4a", 0, 0.2386, 0], ["Na", "4a", 0.1775, 0.2477, 0.5122], ["Nb", "4a", 0.087, 0.1252, 0.7477], ["Nb", "4a", 0.2694, 0.4224, 0.2587], ["Nb", "4a", 0.3289, 0.2401, 0.0021], ["Nb", "4a", 0.4152, 0.0764, 0.7602], ["O", "4a", 0.0125, 0.1358, 0.5983], ["O", "4a", 0.0915, 0.4841, 0.7568], ["O", "4a", 0.172, 0.1367, 0.9197], ["O", "4a", 0.2076, 0.1332, 0.2567], ["O", "4a", 0.2506, 0.2479, 0.7292], ["O", "4a", 0.2572, 0.4103, 0.1026], ["O", "4a", 0.3234, 0.5132, 0.9156], ["O", "4a", 0.3586, 0.0118, 0.6028], ["O", "4a", 0.4356, 0.2537, 0.2894], ["O", "4a", 0.4302, 0.0897, 0.9171], ["O", "4a", 0.478, 0.3638, 0.7618]], "relaxed_in": "r²SCAN", "before_relaxation": {"source": "a measured one from the Crystallography Open Database", "space_group": "Cc", "cell": {"a": 10.843, "b": 6.166, "c": 12.752, "beta": 106.18}, "sites": [["Na", "4a", 0, 0.2455, 0], ["Na", "4a", 0.1676, 0.2531, 0.4947], ["Nb", "4a", 0.0889, 0.1181, 0.7481], ["Nb", "4a", 0.2731, 0.429, 0.2552], ["Nb", "4a", 0.3322, 0.2394, 0.0014], ["Nb", "4a", 0.4123, 0.0711, 0.7559], ["O", "4a", 0.0077, 0.1467, 0.587], ["O", "4a", 0.0893, 0.4957, 0.7568], ["O", "4a", 0.171, 0.1308, 0.9064], ["O", "4a", 0.2166, 0.1125, 0.2535], ["O", "4a", 0.2454, 0.2558, 0.721], ["O", "4a", 0.2478, 0.3987, 0.098], ["O", "4a", 0.3241, 0.4951, 0.91], ["O", "4a", 0.3571, 0.0371, 0.5986], ["O", "4a", 0.4297, 0.2549, 0.2895], ["O", "4a", 0.4383, 0.0908, 0.92], ["O", "4a", 0.4726, 0.358, 0.7518]]}}, "values": {"formation_energy_eV_per_atom": -2.81, "energy_above_hull_meV_per_atom": 6, "cohesive_energy_eV_per_atom": 6.29, "band_gap_eV": 3.27, "gap_is_direct": false, "least_direct_gap_eV": 3.44, "density_g_per_cm3": 4.77, "volume_Å3_per_atom": 12.16, "magnetic_order": "none", "dimensions_of_bonding": 3, "is_polar": true, "nearest_neighbours_Å": {"Nb–O": 1.85, "Na–O": 2.39}, "neighbours": {"Na1 and Na2": "7 O at 2.39 to 2.97 Å [2 more O at 3.40 to 3.49 Å]", "Nb1": "7 O at 1.85 to 2.20 Å [NbO₇ pentagonal bipyramid]", "Nb2 and Nb4": "7 O (6 at 1.89 to 2.06 and 1 at 2.62 to 2.64 Å)", "Nb3": "6 O at 1.87 to 2.19 Å [NbO₆ octahedron, uneven bonds, angles 84 to 96°]", "O1 and O3": "2 Nb (1 at 1.85 to 1.87 and 1 at 2.13 to 2.19 Å) (131 to 132° apart) and 2 Na at 2.47 to 2.62 Å", "O2": "3 Nb (2 at 2.04 and 1 at 2.20 Å)", "O4 and O11": "3 Nb (2 at 1.89 to 2.05 and 1 at 2.62 to 2.64 Å, the nearest two 161 to 162° apart)", "O5 and O9": "3 Nb at 2.03 to 2.06 Å and 1 Na at 2.58 to 2.66 Å", "O6, O7 and O10": "2 Nb at 1.96 to 1.99 Å (132 to 139° apart) and 2 Na (1 at 2.39 to 2.43 and 1 at 2.71 to 2.97 Å)", "O8": "2 Nb at 1.97 Å (140° apart) and 2 Na at 2.48 and 2.76 Å"}, "shortest_distances_of_other_pairs_Å": {"Nb–Nb": 3.38, "Na–Nb": 3.44, "Na–Na": 3.54}, "lowest_mixture_of_other_formulas": [{"formula": "NaNb3O8", "space_group": "P2_1/c", "share_of_atoms": 0.706, "formation_energy_eV_per_atom": -2.847, "structure_is_by_analogy": true}, {"formula": "NaNbO3", "space_group": "R3c", "share_of_atoms": 0.294, "formation_energy_eV_per_atom": -2.741, "structure_is_from": "the Materials Project"}], "energy_above_that_mixture_meV_per_atom": 6}, "measured": ["Measured at 300 K: a = 10.843 Å, b = 6.166 Å, c = 12.752 Å and β = 106.18° (Masó and West, Journal of Materials Chemistry, 2010; COD 7212163). The relaxed volume is 0.9% larger. In the measured cell, the relaxed fractional coordinates put every atom within 0.17 Å of its measured place.", "Measured on Na2Nb4O11 (C2/c): band gap 3.6 eV (powder).", "Measured on Na2Nb4O11 (C2/c): density 4.82 g/cm³ (X-ray density).", "Measured on Na2Nb4O11 (C2/c): density 4.75 g/cm³ (directly measured density).", "Measured: volume 12.04 Å³/atom (300 K, diffraction)."], "notes_on_the_results": {"notes": ["DFT reaches this structure both by itself and after a learned potential has taken the relaxation's first steps. No distortion of lower symmetry was looked for, except any that an order of spins or orbitals brings, so the crystal may be unstable against one.", "Through its 7 O, each Na shares edges with 3 Na and 6 Nb, and corners with 3 Nb. Through their 7 O, Nb1, Nb2 and Nb4 each share edges with 2 Na and 4 Nb, and corners with 2 Na and 4 Nb. Through its 6 O, Nb3 shares edges with 6 Na, and corners with 6 Nb (Nb–O–Nb 131 to 140°).", "Another structure of this formula, in space group C2/c, lies 2 meV per atom above the crystal, which counts as a tie, and has nearly the same volume.", "The relaxed crystal is itself among the listed phases, one from the Materials Project, and the Materials Project or the COD lists a sample in its space group.", "No moments survive from a start with parallel spins.", "The band gap is indirect, from Γ to the zone-boundary point k = (1, 0, 0). The least direct gap lies at the zone-boundary point k = (1, 0, 0). Here k is in the reciprocal axes of the conventional cell."]}, "run_times": {"relaxation_and_ground_state": ["The learned potential PET-MAD, first guess at the structure, which DFT may not use (34 atoms): 16 s on 4 vCPUs (AMD EPYC).", "r²SCAN single point, 2 runs (34 atoms, 30 k-points, spin-polarised): 17 to 22 s each on 16 vCPUs (AMD EPYC).", "r²SCAN relaxation, 3 runs (34 atoms): from 24 s (24 k-points, 8 steps) to 35 s (30 k-points, 10 steps) on 16 vCPUs (AMD EPYC), summing to 85 s.", "r²SCAN single point with band energies, 2 runs (34 atoms, 24 k-points): 13 s (bands at 10 k-points) and 32 s (bands at 64 k-points) on 16 vCPUs (AMD EPYC).", "Together these used 46 vCPU-minutes."]}}